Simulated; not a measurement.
{"material": "amorphous SiO₂/largely crystalline HfO₂ with an oxide layer of 75% Zr and 25% Gd", "family": "dipole layers between amorphous silica and largely crystalline hafnia", "design": {"dopant": "Gd", "codopant": "Zr", "share": 75}, "added_cations_1e14_per_cm2": {"Gd": 1.81, "Zr": 5.44}, "method": "Learned potentials made this structure. NEP89 quenched the two films, and PET-MAD relaxed them, and then, with every mass set to 25 u, melted the middle of the stack at 5000 K, held it at 3200 K for 4.5 ps, cooled it to 1400 K in 9 ps and then to 100 K, and relaxed it. r²SCAN in VASP at 420 eV (PAW, Γ point, dipole correction) then relaxed it for up to 12 steps, towards 0.12 eV/Å. Atoms tagged 0 stayed where the potentials put them, and those tagged 2 moved as one body. A threshold shift is the vacuum step of a blank, which is the same stack with a layer of HfO₂, less this stack's. The learned potential is poor for open 4f shells, so it melted Y in place of Gd, and only the DFT relaxation tells the two apart. There Gd is trivalent, with its 4f electrons held in the core, so their levels are left out of the gap. Our DFT code has no PAW file of Eu, Gd or Yb with 4f in the core, so VASP calculated these cells. The undoped ones are our DFT code's.", "check_against_measurements": "This method missed its check: for six elements, differences between mean shifts were 0.32 V off, where 0.25 was allowed and predicting no change gives 0.44. That supports a large change's direction, and not its size. The other quantities are unchecked. Measured with Gd alone, in other stacks: about −0.35 V from a cap of unknown dose, though +0.11 V without the gate's silicon overlayer (Caraveo-Frescas et al., Applied Physics Letters, 2012). No measured shift was compared for Zr.", "limits": "There is no silicon channel, gate metal or fixed charge, and the layer was put at the interface by hand. The potentials have no explicit long-range electrostatics. PET-MAD's energies favour large dipoles more than r²SCAN's do, so it probably exaggerates differences between layers. The slab's free faces can set its gap. The melt's height is fixed by an assumed volume for each oxide, which the added thickness mostly repeats.", "note": "This is one small glass. Its step scatters from glass to glass by 0.6 to 1.2 V, depending on the layer, so only the mean of many is a prediction. A state's shares are of its weight inside VASP's PAW spheres, and another division would give other shares.", "zero_of_the_shifts": "The blank only adds HfO₂ to HfO₂, which should shift nothing, yet its vacuum step lies 0.26 ± 0.05 V from that of the stack with no layer, for an unknown cause. So the zero of these shifts is unsure by about that much, and those from the blank were mostly more negative than the measured ones. This layer's mean shift is negative from the blank and positive from the stack with no layer, so the calculation doesn't show which way it moves a threshold.", "threshold_shift_of_all_cells_V": {"mean": -0.094, "standard_error": 0.072, "cells": 128, "mean_from_the_stack_with_no_layer": 0.171}, "r2SCAN": {"vacuum_step_hafnia_less_silica_eV": -2.039, "slab_gap_eV": 3.905, "highest_filled_state_shares": {"O": 0.96, "Si": 0.01, "Hf": 0.0, "Gd": 0.03, "Zr": 0.0}, "lowest_empty_state_shares": {"O": 0.14, "Si": 0.0, "Hf": 0.86, "Gd": 0.0, "Zr": 0.0}, "threshold_shift_V": 1.242, "largest_force_left_eV_per_angstrom": 0.109, "dopants": {"Gd": {"effective_coordination_number": 5.47, "oxygen_bond_angstrom": 2.309, "share_of_its_oxygens_on_Si": 0.42, "share_of_its_oxygens_on_Hf": 0.5}, "Zr": {"effective_coordination_number": 5.15, "oxygen_bond_angstrom": 2.081, "share_of_its_oxygens_on_Si": 0.42, "share_of_its_oxygens_on_Hf": 0.5}}, "Si_O_Si_bridges": 42, "oxygens_on_one_Si": 13, "O_O_bonds": 0}, "structure_from_the_learned_potentials": {"cell_angstrom": [10.5, 10.5, 29.0], "elements": "O Si O O Si O O O Si O O O Si Si O O Si O O Si Si Si O O O O O O O Si Si O O Si O Si Si O Si O O O O O O O Si O O Si O Si O Si O Si O O O Si O O O Si O O Si Si O O O O O O Hf O O Hf O Hf O Hf O O Hf O O O O O O Hf O O Hf Hf O O Hf O Hf O O O O O O Hf Hf Hf O Hf O Hf Hf O Hf O O O O Hf O O O Hf Hf O O Hf O O O Hf O O Hf O O O Hf O O O Gd O O Zr O O O Zr O O Zr O O Gd O O O Zr O Zr O Zr O", "tags": "11101001111001111000000001101101110011010000100011111010011010010000101122212222121121212211212111112211211111222112112211221221122212111222122111111111111111111111111", "positions_angstrom": [[1.528, 10.31, 11.539], [7.153, 6.943, 11.688], [5.865, 6.027, 9.141], [5.727, 4.44, 7.26], [4.67, 8.52, 11.388], [9.86, 3.636, 5.861], [4.069, 10.345, 7.599], [4.559, 8.095, 9.837], [0.803, 3.288, 13.659], [7.048, 3.869, 9.641], [5.708, 7.538, 12.125], [3.89, 1.062, 5.257], [5.192, 7.603, 6.045], [4.971, 1.139, 11.361], [1.023, 5.694, 10.434], [3.154, 5.938, 9.155], [1.654, 6.565, 9.253], [2.062, 2.992, 5.609], [9.553, 6.292, 6.019], [6.739, 4.906, 8.418], [4.602, 10.347, 6.054], [10.162, 10.208, 6.487], [0.714, 2.523, 7.797], [4.682, 3.587, 5.173], [3.867, 2.398, 7.515], [7.088, 5.328, 11.979], [3.417, 1.492, 11.9], [0.279, 1.008, 5.689], [8.806, 2.083, 9.039], [8.448, 8.611, 9.381], [3.622, 2.554, 5.896], [9.121, 9.552, 10.475], [5.693, 2.058, 12.502], [8.657, 1.232, 15.273], [6.201, 0.14, 6.222], [4.479, 6.776, 8.888], [1.712, 8.672, 11.444], [0.397, 1.393, 10.286], [4.22, 1.172, 8.541], [2.837, 1.053, 9.466], [7.399, 4.626, 5.285], [4.439, 8.884, 5.347], [8.222, 4.952, 7.732], [5.248, 6.187, 5.25], [5.296, 1.432, 9.754], [1.017, 6.368, 7.726], [5.783, 4.693, 5.668], [9.318, 7.638, 8.354], [0.602, 8.026, 12.436], [0.655, 4.272, 11.053], [5.203, 10.051, 11.539], [2.021, 1.414, 10.84], [0.241, 3.599, 15.168], [8.778, 4.847, 6.185], [8.285, 7.545, 12.679], [7.301, 9.563, 6.724], [8.658, 9.953, 5.946], [0.383, 1.907, 13.044], [1.613, 8.078, 9.892], [10.303, 7.266, 7.11], [8.178, 2.531, 11.698], [10.142, 0.188, 8.041], [4.367, 7.405, 7.415], [8.388, 3.141, 10.186], [7.586, 9.566, 8.327], [0.325, 8.695, 6.456], [10.347, 1.604, 8.808], [0.586, 2.57, 6.181], [9.718, 4.053, 10.35], [6.732, 8.081, 6.322], [7.585, 7.485, 10.218], [3.197, 8.344, 12.025], [8.843, 9.374, 21.813], [5.343, 6.651, 22.012], [1.844, 8.125, 23.398], [5.424, 0.195, 18.195], [3.585, 1.73, 23.822], [0.09, 0.289, 22.292], [5.336, 4.122, 21.815], [0.09, 5.538, 22.299], [5.335, 5.254, 18.272], [5.346, 8.124, 23.402], [8.815, 5.611, 18.29], [8.814, 2.935, 17.787], [7.091, 0.287, 22.299], [4.983, 7.746, 18.634], [7.089, 1.727, 23.827], [7.131, 0.077, 20.146], [0.093, 9.42, 23.765], [1.841, 6.651, 22.01], [7.133, 8.031, 16.803], [8.804, 4.013, 19.659], [1.84, 1.401, 22.006], [7.293, 8.044, 19.655], [8.837, 2.874, 23.403], [1.727, 9.376, 19.674], [3.598, 10.078, 20.147], [3.596, 5.66, 16.441], [5.262, 4.332, 16.352], [3.578, 5.325, 20.161], [1.838, 2.873, 23.399], [7.096, 9.421, 23.775], [0.179, 5.653, 16.523], [0.115, 8.0, 20.084], [3.593, 6.981, 23.822], [9.661, 7.967, 15.1], [3.603, 2.76, 19.497], [5.384, 3.806, 19.72], [0.045, 1.358, 18.138], [3.549, 6.384, 18.379], [0.09, 1.726, 23.823], [3.591, 5.538, 22.297], [8.842, 6.651, 22.011], [7.109, 1.328, 18.252], [1.829, 3.742, 19.72], [8.84, 1.404, 22.01], [0.194, 6.608, 18.513], [1.73, 0.18, 18.102], [3.595, 9.423, 23.773], [0.094, 6.978, 23.826], [0.046, 2.735, 19.747], [8.968, 9.183, 19.727], [5.348, 9.372, 21.817], [5.341, 1.4, 22.013], [7.056, 5.256, 20.14], [8.844, 8.125, 23.4], [7.09, 5.536, 22.3], [5.598, 3.751, 14.421], [0.079, 5.264, 20.138], [3.59, 0.287, 22.296], [7.081, 4.169, 23.776], [1.847, 9.372, 21.812], [8.821, 0.107, 18.264], [5.337, 2.875, 23.401], [7.123, 2.722, 19.82], [0.097, 0.096, 20.115], [5.496, 9.365, 19.698], [8.832, 4.124, 21.818], [7.095, 6.977, 23.827], [1.838, 4.122, 21.816], [6.946, 6.623, 18.234], [0.083, 4.169, 23.773], [3.586, 4.172, 23.773], [5.694, 2.797, 17.662], [3.628, 1.314, 17.391], [1.831, 5.167, 18.28], [3.621, 3.133, 16.128], [9.825, 6.848, 13.556], [10.018, 1.034, 16.179], [1.82, 3.15, 10.979], [7.461, 0.643, 16.26], [4.064, 2.284, 14.011], [1.529, 2.775, 17.629], [7.081, 5.244, 16.454], [1.87, 4.268, 16.291], [3.973, 0.834, 15.19], [8.661, 5.158, 14.194], [9.732, 0.272, 12.112], [8.241, 2.751, 14.849], [9.593, 8.239, 17.869], [2.068, 7.757, 18.463], [8.621, 9.146, 16.305], [2.386, 3.513, 14.007], [7.295, 3.742, 13.158], [0.388, 4.59, 12.678], [8.973, 4.511, 16.134], [8.749, 0.09, 14.131]]}, "structure_after_r2SCAN": {"cell_angstrom": [10.5, 10.5, 29.0], "elements": "O Si O O Si O O O Si O O O Si Si O O Si O O Si Si Si O O O O O O O Si Si O O Si O Si Si O Si O O O O O O O Si O O Si O Si O Si O Si O O O Si O O O Si O O Si Si O O O O O O Hf O O Hf O Hf O Hf O O Hf O O O O O O Hf O O Hf Hf O O Hf O Hf O O O O O O Hf Hf Hf O Hf O Hf Hf O Hf O O O O Hf O O O Hf Hf O O Hf O O O Hf O O Hf O O O Hf O O O Gd O O Zr O O O Zr O O Zr O O Gd O O O Zr O Zr O Zr O", "tags": "11101001111001111000000001101101110011010000100011111010011010010000101122212222121121212211212111112211211111222112112211221221122212111222122111111111111111111111111", "positions_angstrom": [[1.703, 10.318, 11.433], [7.213, 6.969, 11.69], [5.869, 6.026, 9.142], [5.727, 4.44, 7.26], [4.717, 8.492, 11.388], [9.86, 3.636, 5.861], [4.069, 10.345, 7.599], [4.599, 8.085, 9.839], [1.101, 3.282, 13.48], [7.068, 3.872, 9.644], [5.764, 7.535, 12.149], [3.89, 1.062, 5.257], [5.192, 7.603, 6.045], [5.047, 1.119, 11.284], [1.001, 5.806, 10.42], [3.163, 5.923, 9.156], [1.686, 6.601, 9.209], [2.062, 2.992, 5.609], [9.553, 6.292, 6.019], [6.739, 4.906, 8.418], [4.602, 10.347, 6.054], [10.162, 10.208, 6.487], [0.714, 2.523, 7.797], [4.682, 3.587, 5.173], [3.867, 2.398, 7.515], [7.21, 5.352, 11.939], [3.522, 1.582, 11.852], [0.279, 1.008, 5.689], [8.807, 2.083, 8.997], [8.453, 8.615, 9.352], [3.622, 2.554, 5.896], [9.176, 9.542, 10.419], [5.852, 1.987, 12.4], [8.928, 1.192, 15.154], [6.201, 0.14, 6.222], [4.479, 6.776, 8.888], [1.824, 8.698, 11.33], [0.431, 1.42, 10.28], [4.22, 1.172, 8.541], [2.877, 1.082, 9.486], [7.399, 4.626, 5.285], [4.439, 8.884, 5.347], [8.222, 4.952, 7.732], [5.248, 6.187, 5.25], [5.368, 1.393, 9.688], [1.017, 6.368, 7.726], [5.783, 4.693, 5.668], [9.318, 7.638, 8.354], [0.615, 8.157, 12.272], [0.721, 4.312, 10.911], [5.2, 10.03, 11.525], [2.062, 1.498, 10.863], [0.509, 3.486, 14.994], [8.778, 4.847, 6.185], [8.355, 7.563, 12.681], [7.301, 9.563, 6.724], [8.658, 9.953, 5.946], [0.883, 1.871, 12.785], [1.713, 8.13, 9.784], [10.303, 7.266, 7.11], [8.331, 2.556, 11.648], [10.142, 0.188, 8.041], [4.367, 7.405, 7.415], [8.438, 3.162, 10.129], [7.586, 9.566, 8.327], [0.325, 8.695, 6.456], [10.347, 1.604, 8.808], [0.586, 2.57, 6.181], [9.772, 4.089, 10.24], [6.732, 8.081, 6.322], [7.586, 7.52, 10.216], [3.238, 8.263, 12.006], [9.197, 9.232, 21.566], [5.698, 6.51, 21.765], [2.198, 7.984, 23.151], [5.782, 0.079, 17.996], [3.94, 1.588, 23.575], [0.444, 0.147, 22.045], [5.691, 3.98, 21.568], [0.444, 5.396, 22.052], [5.647, 5.16, 18.087], [5.7, 7.983, 23.155], [9.163, 5.528, 18.078], [9.137, 2.871, 17.595], [7.446, 0.146, 22.052], [5.326, 7.629, 18.426], [7.444, 1.585, 23.58], [7.474, -0.042, 19.933], [0.448, 9.279, 23.518], [2.196, 6.509, 21.763], [7.465, 7.931, 16.617], [9.146, 3.915, 19.436], [2.194, 1.26, 21.759], [7.645, 7.955, 19.411], [9.192, 2.732, 23.156], [2.068, 9.268, 19.435], [3.94, 9.96, 19.902], [3.932, 5.578, 16.251], [5.559, 4.25, 16.195], [3.91, 5.222, 19.942], [2.192, 2.732, 23.152], [7.451, 9.279, 23.528], [0.514, 5.589, 16.303], [0.455, 7.893, 19.856], [3.947, 6.84, 23.575], [9.994, 7.904, 14.931], [3.93, 2.687, 19.278], [5.718, 3.695, 19.493], [0.382, 1.27, 17.938], [3.878, 6.287, 18.167], [0.444, 1.585, 23.576], [3.946, 5.396, 22.05], [9.197, 6.51, 21.764], [7.43, 1.231, 18.096], [2.153, 3.651, 19.478], [9.194, 1.263, 21.762], [0.537, 6.528, 18.291], [2.029, 0.067, 17.877], [3.95, 9.282, 23.526], [0.449, 6.837, 23.579], [0.371, 2.635, 19.54], [9.313, 9.081, 19.491], [5.703, 9.23, 21.57], [5.696, 1.259, 21.766], [7.403, 5.154, 19.904], [9.199, 7.983, 23.152], [7.445, 5.395, 22.053], [5.842, 3.715, 14.275], [0.43, 5.158, 19.906], [3.945, 0.146, 22.049], [7.435, 4.028, 23.529], [2.202, 9.231, 21.565], [9.161, 0.043, 18.076], [5.692, 2.734, 23.154], [7.469, 2.63, 19.633], [0.447, -0.023, 19.898], [5.845, 9.242, 19.465], [9.186, 3.982, 21.571], [7.449, 6.836, 23.58], [2.192, 3.981, 21.569], [7.261, 6.51, 18.03], [0.437, 4.028, 23.525], [3.941, 4.031, 23.526], [6.026, 2.708, 17.497], [3.948, 1.179, 17.178], [2.167, 5.089, 18.064], [3.931, 3.06, 15.959], [9.977, 6.818, 13.371], [10.319, 1.001, 16.004], [1.916, 3.245, 10.764], [7.745, 0.602, 16.134], [4.292, 2.268, 13.872], [1.835, 2.694, 17.436], [7.38, 5.149, 16.294], [2.18, 4.201, 16.071], [4.198, 0.753, 14.989], [8.899, 5.119, 14.065], [9.959, 0.12, 12.042], [8.515, 2.698, 14.714], [9.94, 8.168, 17.652], [2.407, 7.66, 18.244], [8.915, 9.078, 16.101], [2.655, 3.628, 13.878], [7.525, 3.758, 13.079], [0.532, 4.556, 12.562], [9.289, 4.441, 15.985], [9.005, -0.003, 14.066]]}, "run_times": ["melt and quench of 2 cells with the learned potential PET-MAD, 64 runs (167 atoms): 2,199 to 8,080 s each on 4 vCPUs (AMD EPYC, Intel Xeon).", "r²SCAN relaxation in VASP, 128 runs (167 atoms): 835 to 5,429 s each on 16 vCPUs (AMD EPYC, Intel Xeon).", "HSE06 single point in VASP, 4 runs (167 atoms): 1,705 to 3,071 s each on 16 vCPUs (AMD EPYC, Intel Xeon)."]}